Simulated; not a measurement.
{"formula": "B2SO6", "space_group": "Ibam", "property": "lattice thermal conductivity", "of": {"temperature_K": 600}, "method": {"name": "the phonons' Boltzmann equation with three-phonon, four-phonon and isotope scattering, and wave-like tunnelling between branches, on forces from r²SCAN", "program": "The DFT code, phono3py 4.13 and FourPhonon 1.3, with our own scripts for the force constants", "known_error": "In our test of r²SCAN near 300 K on 7 crystals with such strongly damped phonons, it was typically a factor of 1.4 from the measured value, and mostly too low."}, "notes": ["The crystal is taken as perfectly ordered, and any mixing of its elements on one kind of site, as in a solid solution, would usually lower the conductivity, and greatly if their masses differ widely.", "The conductivity is a mean over directions, for the perfect lattice as it is at 0 K, whether or not that survives to this temperature.", "The force constants were fitted to the forces in 78 randomly displaced supercells, with Born charges found by perturbation theory with r²SCAN.", "The strongest bonds set the cubic forces' share, which says little of a loosely held atom.", "The carriers' medians are weighted by the heat that each mode carries, and that of the free path needn't be the product of the other two. These medians follow whichever modes still carry the heat, so more scattering can raise them.", "Branches are counted from the lowest at each wavevector.", "The phonons' mesh has 450 wavevectors, and a listed mode's share of the heat is that of all its equivalent wavevectors together. The modes nearest Γ also stand for the longer waves that the mesh misses, so their shares, and those of the lowest frequencies, depend on the mesh. The four-phonon rates are sampled at random, so the lifetime and share of a mode that is scattered mostly that way can be far off.", "Tunnelling between branches is in the conductivity, and is left out of the shares of the heat and of the medians.", "An element's sites are numbered in the order in which the structure lists them.", "Wavevectors q are in the reciprocal axes of the conventional cell.", "The remaining notes are on the crystal's structure and ground state.", "The gap in r²SCAN is typically 20 to 30% too narrow, by our tests."], "caution": "Some of these results are doubtful; see the notes after them.", "structure": {"cell": {"a": 4.415, "b": 9.622, "c": 8.169}, "sites": [["B", "8j", 0.1111, 0.1844, 0], ["S", "4a", 0, 0, 0.25], ["O", "8j", 0.1998, 0.7979, 0], ["O", "16k", 0.2054, 0.0861, 0.1488]], "relaxed_in": "r²SCAN", "starting_structure": "a calculated one from the Alexandria database"}, "values": {"conductivity_W_per_m_K": 4.6, "conductivity_by_axis_W_per_m_K": {"a": 4.6, "b": 4.0, "c": 5.3}, "isotopically_pure_conductivity_W_per_m_K": 4.6, "conductivity_in_100_nm_grains_W_per_m_K": 4.2, "conductivity_by_axis_within_one_100_nm_grain_W_per_m_K": {"a": 4.1, "b": 3.6, "c": 5.0}, "frequency_below_which_heat_is_carried_in_100_nm_grains_cm-1": {"50%": 153, "90%": 624}, "percent_of_heat_by_the_lowest_three_branches_in_100_nm_grains": 38, "lattice_thermal_diffusivity_mm2_per_s": 1.3, "isochoric_heat_capacity_MJ_per_m3_K": 3.44, "heat_carriers": {"median_free_path_nm": 3.6, "median_speed_km_per_s": 4.1, "median_lifetime_ps": 0.91, "percent_of_heat_capacity_that_carries_half_the_heat": 3.0}, "frequency_below_which_heat_is_carried_cm-1": {"50%": 135, "90%": 577}, "percent_of_heat_by_frequency_cm-1": {"0 to 200": 65, "200 to 400": 19, "400 to 600": 7, "600 to 800": 3, "800 to 1000": 0, "1000 to 1200": 3, "over 1200": 4}, "percent_of_heat_by_branch": {"1": 16, "2": 15, "3": 11, "4": 9, "5": 7, "6": 4, "7 to 54": 38}, "modes_that_carry_the_most_heat": [{"branch": 3, "at": "q = (1/9, 0, 0)", "equivalent_wavevectors": 2, "frequency_cm-1": 57, "speed_km_per_s": 6.4, "lifetime_ps": 12, "percent_of_heat": 3.0}, {"branch": 2, "at": "q = (1/9, 1/5, 0)", "equivalent_wavevectors": 4, "frequency_cm-1": 54, "speed_km_per_s": 4.7, "lifetime_ps": 11, "percent_of_heat": 2.3}, {"branch": 1, "at": "q = (0, 1/5, 0)", "equivalent_wavevectors": 2, "frequency_cm-1": 34, "speed_km_per_s": 4.8, "lifetime_ps": 17, "percent_of_heat": 1.9}, {"branch": 2, "at": "q = (1/9, 1/5, 1/5)", "equivalent_wavevectors": 8, "frequency_cm-1": 69, "speed_km_per_s": 4.6, "lifetime_ps": 4.3, "percent_of_heat": 1.7}, {"branch": 2, "at": "q = (0, 1/5, 1/5)", "equivalent_wavevectors": 4, "frequency_cm-1": 50, "speed_km_per_s": 4.3, "lifetime_ps": 9.2, "percent_of_heat": 1.7}, {"branch": 4, "at": "q = (0, 0, 1/5)", "equivalent_wavevectors": 2, "frequency_cm-1": 77, "speed_km_per_s": 9.2, "lifetime_ps": 2.7, "percent_of_heat": 1.4}, {"branch": 2, "at": "q = (1/9, 0, 0)", "equivalent_wavevectors": 2, "frequency_cm-1": 39, "speed_km_per_s": 4.5, "lifetime_ps": 11, "percent_of_heat": 1.4}, {"branch": 1, "at": "q = (1/9, 0, 0)", "equivalent_wavevectors": 2, "frequency_cm-1": 24, "speed_km_per_s": 3.1, "lifetime_ps": 20, "percent_of_heat": 1.2}], "heat_capacity_weighted_anharmonic_linewidth_percent_of_frequency": 7.8, "cubic_forces_at_classical_thermal_displacements_percent_of_harmonic": 17, "four_phonon_percent_of_heat_carrying_phonons_scattering": 25, "tunnelling_percent_of_conductivity": 26}, "ground_state": {"method": "r²SCAN", "program": "dft", "energy_above_hull_meV_per_atom": 34, "magnetic_order": "none"}, "notes_on_the_results": {"notes": ["The conductivity would be 31% higher without four-phonon scattering, and unchanged in the relaxation-time approximation.", "Our own correction for the longest sound waves, which phono3py's mesh samples poorly, gives 7% of the conductivity.", "The grains' walls are taken to scatter every phonon. The conductivity in grains includes 1.2 W/(m K) of tunnelling, which was calculated again with the walls' scattering added to the modes' widths. The values by axis within one grain include tunnelling.", "Tunnelling isn't calculated again for the mean values without four-phonon scattering and with one isotope of each element, but is held at 1.2 W/(m K).", "By the fitted force constants, the lowest optical mode at Γ is 55 cm⁻¹, with 75% of its kinetic energy on O (38% on O1 and 37% on O2) and 16% on S; and the lowest mode of the waves that double the cell, at q = (0, 1/2, 1/2), is 87 cm⁻¹, with 72% of its kinetic energy on O (44% on O2 and 29% on O1), 16% on S and 12% on B. A mode can be low because its atoms are heavy, so these shares needn't show which atom is held most loosely.", "At 600 K its phonons are strongly damped. Heat then also shifts their frequencies, which is left out, and can change the value by a third or more.", "A separate calculation of its harmonic spectrum, by frozen waves, found no imaginary mode at its own wavevectors."]}, "run_times": {"this_property": ["Drawing of randomly displaced supercells: 2 s on 4 vCPUs (AMD EPYC).", "r²SCAN single point, 32 runs: from 9 s (72 atoms, 4 k-points) to 19 s (54 atoms, 2×2×2 k-mesh) on 4 vCPUs (AMD EPYC), summing to 7.2 min.", "r²SCAN single point, 50 runs: from 6 s (90 atoms, 4 k-points) to 15 s (90 atoms, 2×2×2 k-mesh) on 16 vCPUs (AMD EPYC), summing to 6.9 min.", "r²SCAN DFPT permittivity and Born charges with their ground state (18 atoms, 72 k-points, further k-points of its own for the field's response): 10 s on 16 vCPUs (AMD EPYC).", "phono3py and FourPhonon, phonon Boltzmann transport with three-phonon scattering and randomly sampled four-phonon processes, after a fit of force constants to given forces (18 atoms, 450 three-phonon q-points): 3.2 min on 16 vCPUs (Intel Xeon).", "Together these used 3.2 vCPU-hours."]}}